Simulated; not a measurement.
{"formula": "La2MnO2Se2", "space_group": "Cmc2_1", "property": "relaxed structure and formation energy", "method": {"name": "r²SCAN", "program": "dft", "known_error": "On compounds other than oxides and halides in our tests, it missed measured formation enthalpies by 0.06 eV per atom and volumes by 1.6% on average. Its competing phases and elements may have used any of our builds. Put on one zero, their energies agreed within 0.13 meV per atom in nine of ten, but about one magnetic run in fifty ended in another state."}, "notes": ["The hull is built from a list of measured and predicted phases of these elements, in the same method. Most of those were relaxed by a learned potential and then loosely by DFT, which in a few left the potential's cell as it was.", "In our tests the cohesive energies of 22 transition metals missed by 0.4 eV per atom on average, and a compound carries its elements' errors in proportion.", "A label such as La1 counts that element's sites, in the structure's order.", "r²SCAN can choose the wrong magnetic order, or give one to a crystal that really has none."], "caution": "Some of these results are doubtful; see the notes after them.", "values": {"formation_energy_eV_per_atom": -2.699, "energy_above_hull_meV_per_atom": 18, "cohesive_energy_eV_per_atom": 5.82, "band_gap_eV": 1.78, "gap_is_direct": false, "least_direct_gap_eV": 1.9, "density_g_per_cm3": 5.96, "volume_Å3_per_atom": 20.79, "magnetic_order": "antiferromagnetic", "kind_of_order_is_decided_in_this_method": true, "net_moment_μB_per_formula_unit": 0.0, "dimensions_of_bonding": 3, "is_polar": true, "nearest_neighbours_Å": {"Mn–O": 1.96, "La–O": 2.33, "Mn–Se": 2.52, "La–Se": 3.1}, "neighbours": {"La1 and La2": "3 O at 2.33 to 2.39 Å, 5 Se at 3.10 to 3.47 Å, 2 Mn at 3.63 to 3.66 Å and 6 La at 3.76 to 4.03 Å", "La3": "4 O (2 at 2.40, 1 at 2.41 and 1 at 2.49 Å) and 4 Se (2 at 3.23 and 2 at 3.43 Å)", "La4": "4 O (2 at 2.36, 1 at 2.41 and 1 at 2.43 Å) and 4 Se (2 at 3.21 and 2 at 3.47 Å) [LaO₄Se₄ square antiprism; 1 more Se at 4.13 Å]", "Mn1": "2 O at 1.96 Å (175° apart) and 4 Se (2 at 2.91 and 2 at 2.97 Å) [MnO₂Se₄ octahedron, uneven bonds, angles 85 to 94°]", "Mn2": "4 Se (1 at 2.52, 2 at 2.55 and 1 at 2.59 Å) [MnSe₄, with angles of 101, 103, 104 and 122°]", "O1 and O2": "4 La at 2.33 to 2.41 Å", "O3 and O4": "1 Mn at 1.96 Å and 3 La at 2.38 to 2.49 Å", "Se1": "4 Mn (2 at 2.55 and 2 at 2.97 Å, the nearest two 104° apart) and 2 La at 3.10 and 3.14 Å", "Se2": "3 Mn (1 at 2.52 and 2 at 2.91 Å) and 4 La (2 at 3.43 and 2 at 3.47 Å)", "Se3": "1 Mn at 2.59 Å and 6 La (2 at 3.21, 2 at 3.28 and 2 at 3.47 Å)", "Se4": "6 La (2 at 3.23, 2 at 3.25 and 2 at 3.29 Å)"}, "shortest_distances_of_other_pairs_Å": {"La–Mn": 3.56, "Mn–Mn": 3.7}, "lowest_mixture_of_other_formulas": [{"formula": "La2O2Se", "space_group": "P-3m1", "share_of_atoms": 0.714, "formation_energy_eV_per_atom": -3.395, "structure_is_from": "the Materials Project"}, {"formula": "MnSe", "space_group": "F-43m", "share_of_atoms": 0.286, "formation_energy_eV_per_atom": -0.94, "structure_is_from": "the Materials Project"}], "energy_above_that_mixture_meV_per_atom": -5}, "structure": {"cell": {"a": 4.017, "b": 16.494, "c": 17.57}, "sites": [["La", "4a", 0, 0.0742, 0], ["La", "4a", 0, 0.0768, 0.3275], ["La", "4a", 0, 0.2258, 0.8224], ["La", "4a", 0, 0.2334, 0.5036], ["Mn", "4a", 0, 0.3645, 0.6644], ["Mn", "4a", 0, 0.4132, 0.136], ["O", "4a", 0, 0.2083, 0.9587], ["O", "4a", 0, 0.2115, 0.3682], ["O", "4a", 0, 0.3684, 0.776], ["O", "4a", 0, 0.3709, 0.553], ["Se", "4a", 0, 0.003, 0.1656], ["Se", "4a", 0, 0.2634, 0.1645], ["Se", "4a", 0, 0.4177, 0.9885], ["Se", "4a", 0, 0.4242, 0.3515]], "relaxed_in": "r²SCAN", "before_relaxation": {"source": "a calculated one from the Materials Project", "space_group": "Cc", "cell": {"a": 4.037, "b": 16.659, "c": 17.751, "beta": 90.02}, "sites": [["La", "4a", 0, 0.0758, 0], ["La", "4a", 0.0001, 0.077, 0.3302], ["La", "4a", 0.001, 0.2293, 0.5037], ["La", "4a", 0.0007, 0.2321, 0.8257], ["Mn", "4a", 0.0249, 0.361, 0.6645], ["Mn", "4a", 0.4973, 0.0844, 0.6892], ["O", "4a", 0.001, 0.2096, 0.9587], ["O", "4a", 0.001, 0.2107, 0.3699], ["O", "4a", 0.0015, 0.3692, 0.5494], ["O", "4a", 0.0013, 0.369, 0.7793], ["Se", "4a", 0.0003, 0.4204, 0.3407], ["Se", "4a", 0.0012, 0.4219, 0.981], ["Se", "4a", 0.0075, 0.2622, 0.164], ["Se", "4a", 0.498, 0.4903, 0.6638]]}}, "notes_on_the_results": {"notes": ["DFT reaches this structure both by itself and after a learned potential has taken the relaxation's first steps. No distortion of lower symmetry was looked for, except any that an order of spins or orbitals brings, so the crystal may be unstable against one.", "The crystal's relaxation began in space group Cc with 28 atoms in the primitive cell, and ended within 0.03 Å of the higher symmetry of space group Cmc2_1.", "Through its 3 to 4 O and 4 to 5 Se, each La shares faces with 3 to 4 La and 0 to 1 Mn, edges with 5 to 6 La and 0 to 4 Mn, and corners with 5 to 6 La and 0 to 4 Mn. Through its 2 O and 4 Se, Mn1 shares faces with 2 La, edges with 4 La and 3 Mn, and corners with 4 La and 4 Mn (Mn–Se–Mn 135 to 164°). Through its 4 Se, Mn2 shares edges with 4 La and 1 Mn, and corners with 6 La and 6 Mn (Mn–Se–Mn 104 to 164°).", "The formation energy is relative to double hcp La, antiferromagnetic δ-Mn (lower in r²SCAN than its usual form), O₂ molecules and trigonal Se.", "The crystal lies 18 meV per atom above another structure of this formula, one built by analogy with a form of Ce₂MnO₂Se₂, in space group P-4m2. That structure has a formation energy of −2.717 eV per atom and 21.5 Å³ per atom, and is listed with 7 atoms in its primitive cell. On its own mesh of k-points, that structure's gap is 2.5 eV in r²SCAN (a full calculation may find another magnetic order, and a gap that differs by about 1 eV).", "The MnSe in the mixture lies 40 meV per atom below its usual form, which is in space group Fm-3m (COD 1541251).", "Another structure of this formula, one from the Materials Project in space group Pnma, lies 1 meV per atom below the crystal, which counts as a tie, and has nearly the same volume.", "The band gap is indirect, from a point near k = (0.1, 1, 0.07) to Γ. The least direct gap lies at Γ. Here k is in the reciprocal axes of the conventional cell.", "Without a U, the gap in r²SCAN of a compound with moments on an open d shell can be several times too narrow."]}, "run_times": {"relaxation_and_ground_state": ["The learned potential PET-OMat, first guess at the structure, which DFT may not use (28 atoms): 8 s on 4 vCPUs (Intel Xeon).", "r²SCAN single point (28 atoms, 20 k-points, spin-polarised): 91 s on 4 vCPUs (Intel Xeon 6975P-C).", "r²SCAN single point (28 atoms, 20 k-points, spin-polarised): 24 s on 16 vCPUs (Intel Xeon 6975P-C).", "r²SCAN relaxation, 2 runs (28 atoms, spin-polarised): 5 s (12 k-points, 5 steps) and 6 s (20 k-points, 7 steps) on one H100 GPU.", "r²SCAN relaxation (28 atoms, 80 k-points, spin-polarised, 2 steps): 53 s on 16 vCPUs (AMD EPYC).", "r²SCAN single point, 14 runs (spin-polarised, light settings): from 15 s (28 atoms, 20 k-points) to 40 s (56 atoms, 10 k-points) on 16 vCPUs (AMD EPYC), summing to 6.0 min.", "r²SCAN relaxation, 4 runs (28 atoms, spin-polarised): from 54 s (20 k-points, 7 steps) to 1.9 min (80 k-points, 2 steps) on 16 vCPUs (AMD EPYC), summing to 4.9 min.", "r²SCAN single point with band energies, 2 runs (28 atoms, 80 k-points, spin-polarised): 2.1 min (bands at 29 k-points) and 2.9 min (bands at 53 k-points) on 16 vCPUs (AMD EPYC).", "Together these used 4.7 vCPU-hours and 11 s of an H100."]}}